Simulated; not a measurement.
{"formula": "PbSe2", "space_group": "I4/mcm", "property": "pair of antisites", "of": {"defect": "Pb and Se on each other's sites", "charge": 0}, "method": {"name": "r²SCAN+rVV10 supercell, relaxed in a fixed cell", "program": "dft", "known_error": "It wasn't checked against measurement; in seven tests a larger cell changed it by up to 0.34 eV, and may change it by more where the two atoms aren't neighbours or leave their sites."}, "notes": ["Two nearby atoms of unlike elements, from among Pb and Se, were exchanged in a supercell of 60 atoms that repeats every 10.9 Å, and all atoms were relaxed in the fixed cell.", "The values leave out spin–orbit coupling."], "caution": "The crystal's structure or ground state is in some doubt; see the notes after the results.", "values": {"energy_to_exchange_two_nearby_atoms_eV": 2.08}, "structure": {"cell": {"a": 6.445, "c": 7.728}, "sites": [["Pb", "4a", 0, 0, 0.25], ["Se", "8h", 0.1303, 0.6303, 0]], "relaxed_in": "r²SCAN+rVV10", "starting_structure": "a calculated one from the Materials Project"}, "ground_state": {"method": "r²SCAN+rVV10", "program": "dft", "energy_above_hull_meV_per_atom": 30, "magnetic_order": "none"}, "notes_on_the_results": {"notes": ["The pair is Pb–Se (3.18 Å), whose exchange takes 2.08 eV.", "The mean distance to the atoms that were nearest to each site goes from 3.18 to 3.36 Å with Se on Pb's site (7 Se and 1 Pb, which end at 2.38 to 4.01 Å) and from 2.37 to 2.75 Å with Pb on Se's site (1 Se). The distances that shorten by 0.4 Å or more, to under 3.6 Å, are 1 Se–Se from 3.18 to 2.38 Å, 1 Pb–Se from 3.18 to 2.73 Å, 1 Pb–Se from 4.21 to 3.04 Å, 1 Pb–Se from 3.86 to 3.12 Å and 1 Pb–Se from 4.44 to 3.45 Å. Besides, 1 Se and 2 Pb move by 0.7 to 1.0 Å.", "A learned potential (PET-OMat) gave DFT its first guess. It also pushed the atoms around this pair to look for other minima, and the lowest that it reached in that way led DFT to a higher form. Also relaxed: the same pair from a pushed guess, 0.07 eV higher. The relaxation kept any symmetry that the pair has, which may be all that stops its atoms from going back.", "The remaining notes are on the crystal's structure and ground state.", "The ground state's bands, in r²SCAN+rVV10, touch or overlap only slightly, and that functional can close a real gap."]}, "run_times": {"this_property": ["The learned potential PET-OMat, relaxations of a supercell with an antisite pair (60 atoms, 1 defect position): 63 s on 16 vCPUs (Intel Xeon).", "r²SCAN+rVV10 relaxation in a fixed cell, 3 runs (60 atoms, 8 k-points): from 83 s (6 steps) to 2.4 min (12 steps) on 16 vCPUs (AMD EPYC), summing to 5.8 min.", "r²SCAN+rVV10 single point, 8 runs: from 14 s (6 atoms, 360 k-points) to 2.4 min (60 atoms, 36 k-points) on 16 vCPUs (AMD EPYC), summing to 12 min.", "r²SCAN+rVV10 single point (6 atoms, 80 k-points): 10 s on 4 vCPUs (AMD EPYC).", "Together these used 5.0 vCPU-hours.", "Its runs, timed or not, include those on the perfect crystal."]}}